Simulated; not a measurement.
{"formula": "In3GaF6", "space_group": "Fm-3m", "property": "relaxed structure and formation energy", "method": {"name": "r²SCAN", "program": "dft", "known_error": "On oxides and halides in our tests, it missed measured formation enthalpies by 0.07 eV per atom and volumes by 1% on average. Its competing phases and elements may have used any of our builds. Put on one zero, their energies agreed within 0.13 meV per atom in nine of ten, but about one magnetic run in fifty ended in another state."}, "notes": ["A learned potential took the relaxation's first steps, and DFT finished it. No distortion of lower symmetry was looked for, except any that an order of spins or orbitals brings, so the crystal may be unstable against one.", "The hull is built from a list of measured and predicted phases of these elements, in the same method. Most of those were relaxed by a learned potential and then loosely by DFT, which in a few left the potential's cell as it was.", "A label such as In1 counts that element's sites, in the structure's order.", "The formation energy is relative to tetragonal In, α-Ga and F₂ molecules.", "Our list of phases has no other structure of this formula, so none was compared.", "The gap of a halide in r²SCAN is typically 25 to 35% too narrow, by our tests."], "structure": {"cell": {"a": 8.901}, "sites": [["In", "4a", 0, 0, 0], ["In", "8c", 0.25, 0.25, 0.25], ["Ga", "4b", 0.5, 0.5, 0.5], ["F", "24e", 0.287, 0, 0]], "relaxed_in": "r²SCAN", "before_relaxation": {"source": "a calculated one from the Open Quantum Materials Database", "space_group": "Fm-3m", "cell": {"a": 8.754}, "sites": [["In", "4a", 0, 0, 0], ["In", "8c", 0.25, 0.25, 0.25], ["Ga", "4b", 0.5, 0.5, 0.5], ["F", "24e", 0.2822, 0, 0]]}}, "values": {"formation_energy_eV_per_atom": -2.186, "energy_above_hull_meV_per_atom": 102, "cohesive_energy_eV_per_atom": 3.72, "band_gap_eV": 2.32, "gap_is_direct": true, "least_direct_gap_eV": 2.32, "density_g_per_cm3": 4.98, "volume_Å3_per_atom": 17.63, "magnetic_order": "none", "dimensions_of_bonding": 3, "is_polar": false, "nearest_neighbours_Å": {"Ga–F": 1.9, "In–F": 2.55}, "neighbours": {"In1": "6 F at 2.55 Å [InF₆ octahedron]", "In2": "12 F at 3.16 Å [distorted InF₁₂ cuboctahedron]", "Ga": "6 F at 1.90 Å [GaF₆ octahedron]", "F": "1 Ga at 1.90 Å and 5 In (1 at 2.55 and 4 at 3.16 Å)"}, "shortest_distances_of_other_pairs_Å": {"In–In": 3.85, "In–Ga": 3.85}, "lowest_mixture_of_other_formulas": [{"formula": "InGaF6", "space_group": "R-3", "share_of_atoms": 0.8, "formation_energy_eV_per_atom": -2.859, "structure_is_from": "Alexandria"}, {"formula": "In", "share_of_atoms": 0.2}], "energy_above_that_mixture_meV_per_atom": 102}, "notes_on_the_results": {"notes": ["Through its 6 F, In1 shares faces with 8 In, and corners with 6 Ga. Through its 12 F, In2 shares faces with 10 In and 4 Ga, and corners with 12 In. Through its 6 F, Ga shares faces with 8 In, and corners with 6 In.", "The relaxed crystal is itself among the listed phases, one built by analogy with a form of Tl₃GaF₆.", "No moments survive from a start with parallel spins.", "The band gap is direct, at W."]}, "run_times": {"relaxation_and_ground_state": ["The learned potential PET-MAD, first guess at the structure, which DFT may not use (10 atoms): 10 s on 4 vCPUs (AMD EPYC).", "r²SCAN single point (10 atoms, 4×4×4 k-mesh, spin-polarised): 7 s on 4 vCPUs (AMD EPYC).", "r²SCAN relaxation, 2 runs (10 atoms): 8 s (6×6×6 k-mesh, 2 steps) and 9 s (4×4×4 k-mesh, 5 steps) on 4 vCPUs (AMD EPYC).", "r²SCAN single point with band energies, 2 runs (10 atoms, 4×4×4 k-mesh): 9 s (bands at 33 k-points) and 10 s (bands at 15 k-points) on 4 vCPUs (AMD EPYC).", "Together these used 3.5 vCPU-minutes."]}}